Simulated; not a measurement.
{"formula": "BaBi3", "space_group": "Pm-3m", "property": "vacancy", "of": {"defect": "Ba vacancy", "charge": 0}, "method": {"name": "r²SCAN+rVV10 supercell, relaxed in a fixed cell", "program": "dft", "known_error": "In 25 pure metals the vacancy's energy was 0.3 eV from the measured one on average and up to 1.1 eV off; no alloy or metallic compound was checked, and of magnetic compounds only two oxides, whose O vacancies were 0.3 and 0.9 eV too high."}, "notes": ["It is in a supercell of 48 atoms that repeats every 12.5 Å.", "Its cell was run without spin, so no moment was looked for.", "In the compound the chemical potential of Ba is at most its element's, and wherever it is lower, the vacancy costs less by as much.", "The values leave out spin–orbit coupling.", "The remaining notes are on the crystal's structure and ground state.", "A real form can lie above another if it is made at high pressure or temperature. DFT can also misrank two forms, as r²SCAN puts rutile above anatase, and hcp Co above bcc."], "caution": "The crystal's structure or ground state is in some doubt; see the notes after the results.", "values": {"formation_energy_with_its_atom_put_in_its_element_eV": 3.12, "the_same_with_no_atom_moved_eV": 3.81, "element_as": "bcc Ba (space group Im-3m)", "change_of_net_moment_muB": null}, "structure": {"cell": {"a": 5.108}, "sites": [["Ba", "1a", 0, 0, 0], ["Bi", "3c", 0, 0.5, 0.5]], "relaxed_in": "r²SCAN+rVV10", "starting_structure": "a calculated one from the Materials Project"}, "ground_state": {"method": "r²SCAN+rVV10", "program": "dft", "energy_above_hull_meV_per_atom": 47, "magnetic_order": "none"}, "notes_on_the_results": {"notes": ["Relaxing moves the nearest atoms: 12 Bi by 0.18 to 0.35 Å inwards.", "A learned potential (PET-OMat) gave DFT its first guess, and found no other low minimum by pushing the atoms around this vacancy. From the undistorted crystal, DFT reached the same energy.", "The remaining notes are on the crystal's structure and ground state.", "Another structure of this formula, one built by analogy with a form of BaSb₃, in space group C2/m, lies 27 meV per atom below the crystal."]}, "run_times": {"this_property": ["The learned potential PET-OMat, relaxations of a supercell with a vacancy (47 atoms, 1 defect position): 28 s on 16 vCPUs (AMD EPYC).", "r²SCAN+rVV10 relaxation in a fixed cell, 3 runs (12 k-points): from 18 s (48 atoms, 4 steps) to 89 s (47 atoms, 5 steps) on 16 vCPUs (AMD EPYC), summing to 2.2 min.", "r²SCAN+rVV10 single point, 2 runs (4 atoms): 11 s (144 k-points) and 44 s (1,152 k-points) on 4 vCPUs (Intel Xeon).", "r²SCAN+rVV10 single point, 3 runs: from 15 s (47 atoms, 12 k-points) to 3.3 min (47 atoms, 96 k-points) on 16 vCPUs, summing to 4.7 min.", "Together these used 2.0 vCPU-hours.", "Its runs, timed or not, include those on the perfect crystal, but not any shared ones behind its element's energy."]}}